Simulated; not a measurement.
{"formula": "BaO2", "space_group": "I4/mmm", "property": "infrared spectrum", "method": {"name": "r²SCAN, from the harmonic vibrations at Γ and the Born charges", "program": "dft", "known_error": "In our tests of r²SCAN on 200 measured infrared and Raman lines of 41 crystals, half of the frequencies were within 1.6% and nine in ten within 7%, soft ones worst, but no intensity was compared with a measurement."}, "notes": ["By symmetry, the optical modes are A1g + Eg, seen in Raman spectra alone; and A2u + Eu, seen in infrared spectra alone.", "The lines are at their harmonic, transverse frequencies. Stability away from Γ wasn't calculated. Intensities are areas, averaged over directions and for a mole of the formula as it's written. A relative one has the largest as 100, and is null where symmetry forbids the line. Brackets give the direction of the field that is absorbed. Only the main shares of the kinetic energy are given.", "The remaining notes are on the crystal's structure and ground state.", "The gap in r²SCAN is typically 20 to 30% too narrow, by our tests."], "caution": "The crystal's structure or ground state is in some doubt; see the notes after the results.", "values": {"infrared_active_lines": 2, "strongest_line_cm-1": 169, "its_intensity_km_per_mol": 630, "total_intensity_km_per_mol": 917, "highest_polar_longitudinal_frequency_cm-1": 355, "lines": [{"frequency_cm-1": 169, "symmetry": "Eu (⊥ c)", "relative_intensity": 100, "raman_active": false, "kinetic_energy": "O 81%, Ba 19%", "motion": "shifts O₂ groups"}, {"frequency_cm-1": 176, "symmetry": "A2u (∥ c)", "relative_intensity": 46, "raman_active": false, "kinetic_energy": "O 81%, Ba 19%", "motion": "shifts O₂ groups"}, {"frequency_cm-1": 187, "symmetry": "Eg", "relative_intensity": null, "raman_active": true, "kinetic_energy": "O 100%", "motion": "turns O₂ groups"}, {"frequency_cm-1": 908, "symmetry": "A1g", "relative_intensity": null, "raman_active": true, "kinetic_energy": "O 100%", "motion": "stretches O–O"}]}, "structure": {"cell": {"a": 3.81, "c": 6.858}, "sites": [["Ba", "2a", 0, 0, 0], ["O", "4e", 0, 0, 0.3921]], "relaxed_in": "r²SCAN", "starting_structure": "a measured one from the Crystallography Open Database"}, "measured": ["The measured highest Raman-active phonon that isn't an LO mode is 843 cm⁻¹, by Raman scattering (de Waal et al., Journal of Raman Spectroscopy, 1998).", "A measured frequency includes anharmonicity, which a harmonic one leaves out, and a mode that the measurement doesn't see can lie higher."], "ground_state": {"method": "r²SCAN", "program": "dft", "energy_above_hull_meV_per_atom": 0, "magnetic_order": "none"}, "notes_on_the_results": {"notes": ["The Born charges, as means over directions and each element's atoms, are 2.85 for Ba and −1.43 for O.", "The remaining notes are on the crystal's structure and ground state.", "Learned potentials relaxed some other structures of this formula and put them higher, and DFT didn't calculate them, so one may still be lower."]}, "run_times": {"this_property": ["r²SCAN DFPT Γ-point phonons, permittivity and Born charges with their ground state (3 atoms, 7×7×7 k-mesh): 42 s on 4 vCPUs (Intel Xeon)."]}}